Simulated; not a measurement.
{"formula": "Zr4NiP", "space_group": "P4/mcc", "property": "plasma frequency and Fermi velocity", "method": {"name": "r²SCAN", "program": "The DFT code and BoltzTraP2 26.3.1", "known_error": "In our tests on 28 metals, its plasma frequencies missed the measured ones by 13% in the median and were mostly too high, most of all in the magnets Fe and FeSn, at 1.7 and 2.6 times the measured."}, "notes": ["BoltzTraP2 interpolated the bands from 1504 irreducible k-points. The sums over the Fermi surface are at 300 K, without spin–orbit coupling. The plasma frequency is Drude's, unscreened. All electrons are taken to have one mean free path λ, which isn't calculated. Correlations that make electrons heavier are left out."], "structure": {"cell": {"a": 6.45, "c": 5.35}, "sites": [["Zr", "8m", 0.1589, 0.3384, 0], ["Ni", "2a", 0, 0, 0.25], ["P", "2c", 0.5, 0.5, 0.25]], "relaxed_in": "r²SCAN", "starting_structure": "a calculated one from the Materials Project"}, "values": {"plasma_frequency_eV": 2.66, "rms_fermi_velocity_1e5_m_per_s": 2.44, "resistivity_times_mean_free_path_1e-16_ohm_m2": 18.7, "lowest_plasma_frequency_eV": 2.55, "highest_plasma_frequency_eV": 2.88, "resistivity_times_mean_free_path_along_best_axis_1e-16_ohm_m2": 16.3, "resistivity_times_mean_free_path_along_worst_axis_1e-16_ohm_m2": 20.2}, "ground_state": {"method": "r²SCAN", "program": "dft", "energy_above_hull_meV_per_atom": 84, "magnetic_order": "none"}, "notes_on_the_results": {"notes": ["The plasma frequency is 2.55 eV in the ab plane and 2.88 along c, with a root mean square of 2.66.", "The resistivity times λ is 20.2 × 10⁻¹⁶ Ω m² in the ab plane and 16.3 along c, with a harmonic mean of 18.7."]}, "run_times": {"this_property": ["r²SCAN single point with band energies (12 atoms, 180 k-points, bands at 42 k-points): 20 s on 4 vCPUs (AMD EPYC).", "r²SCAN single point with band energies, 9 runs (12 atoms, 180 k-points): from 9 s (bands at 236 k-points) to 30 s (bands at 752 k-points) on 16 vCPUs (AMD EPYC), summing to 2.5 min.", "BoltzTraP2, band interpolation and Boltzmann transport, 5 runs (12 atoms): from 3 s (10 bands, 105 irreducible k-points) to 16 s (10 bands, 1,504 irreducible k-points) on 4 vCPUs (AMD EPYC), summing to 34 s.", "Together these used 44 vCPU-minutes."]}}